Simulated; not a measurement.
{"series": "Binding of L, with a charge of −4, to give Pb(II) with 1 × L, at a net charge of −2", "what_changes": "the ligand L", "about": "These values are gathered from the members' own records, and the series may have further members that aren't given here. A pair of members is compared in the methods that have both. The methods disagree on it if two put it in opposite orders, each by more than any stated margin, and it's otherwise too close to tell if one is within that margin. Signs are counted likewise. A percentage is null where the mean size is within the margin. Agreement between methods doesn't show that they're right.", "quantities": [{"quantity": "log₁₀ K of binding, with 12 outer waters", "methods_and_checks": ["Single points in def2-TZVPD and SMD water, with any CCSD(T) in a local approximation (DLPNO) and near its basis limit, on B3LYP-D4's structures and vibrations of the lowest forms that a learned potential proposed, at 25 °C. Any CCSD(T) has ωB97M-V's outer waters. All methods share their arrangements, which scatter by about 6 kJ/mol a solute, so small differences between members may be chance. Against 553 binding constants that were measured, or follow from measured constants, ωB97M-V's values with 12 outer waters were 2.5 powers of ten off on average (50% of their mean size), with a mean error of +1.8. The other methods' average misses were: PBE0-D3(BJ) 3.3, r²SCAN-D4 2.9, CCSD(T) 2.5 (on 131). Between like-charged cases that differ only in the ion or the ligand, the 2741 changes were off by 67% of their measured mean size, and 92% of the 1754 of a power of ten or more had the right sign. Within one oxidation state, the 2708 changes were off by 67% of their measured mean size, and 92% of the 1736 of a power of ten or more had the right sign. The check of ωB97M-V, whose marks were 2 powers of ten, 50% and 85%, was missed."], "members": [{"member": "1-hydroxyethane-1,1-diphosphonate, as C₂H₄O₇P₂⁴⁻", "note": "[Pb(H₂O)₆]²⁺ + C₂H₄O₇P₂⁴⁻ ⇌ [Pb(C₂H₄O₇P₂)(H₂O)]²⁻ + 5 H₂O.", "ωB97M-V": 17.3, "PBE0-D3(BJ)": 18.7, "r²SCAN-D4": 17.9}, {"member": "ethylenediaminetetraacetate, as C₁₀H₁₂N₂O₈⁴⁻", "note": "[Pb(H₂O)₆]²⁺ + C₁₀H₁₂N₂O₈⁴⁻ ⇌ [Pb(C₁₀H₁₂N₂O₈)]²⁻ + 6 H₂O.", "ωB97M-V": 30.4, "PBE0-D3(BJ)": 30.2, "r²SCAN-D4": 31.9}], "agreement": {"margin": 0.5, "all methods": {"on_each_member's_sign": {"agree": 2, "disagree": 0}, "on_each_pair's_order": {"agree": 1, "disagree": 0}}, "PBE0-D3(BJ) against ωB97M-V": {"on_each_member's_sign": {"agree": 2, "disagree": 0}, "on_each_pair's_order": {"agree": 1, "disagree": 0}, "mean_difference": 0.6, "mean_absolute_difference_as_percent_of_the_mean_size": 3.4, "mean_absolute_difference_in_changes_between_members_as_percent_of_their_mean_size": 12.2}, "r²SCAN-D4 against ωB97M-V": {"on_each_member's_sign": {"agree": 2, "disagree": 0}, "on_each_pair's_order": {"agree": 1, "disagree": 0}, "mean_difference": 1.05, "mean_absolute_difference_as_percent_of_the_mean_size": 4.4, "mean_absolute_difference_in_changes_between_members_as_percent_of_their_mean_size": 6.9}}}, {"quantity": "log₁₀ K of binding, with no outer waters", "methods_and_checks": ["Single points in def2-TZVPD and SMD water, with any CCSD(T) in a local approximation (DLPNO) and near its basis limit, on B3LYP-D4's structures and vibrations of the lowest forms that a learned potential proposed, at 25 °C. Each species' form was chosen by ωB97M-V, allowing for outer waters, and so needn't be its lowest without them, or in another method. Against 553 binding constants that were measured, or follow from measured constants, ωB97M-V's values with no outer waters were 9.3 powers of ten off on average (185% of their mean size), with a mean error of +9.3. The other methods' average misses were: PBE0-D3(BJ) 10.0, r²SCAN-D4 10.1, LC-ωPBE-D3(BJ) 10.4, CCSD(T) 9.1 (on 188). Between like-charged cases that differ only in the ion or the ligand, the 2741 changes were off by 121% of their measured mean size, and 93% of the 1754 of a power of ten or more had the right sign. Within one oxidation state, the 2708 changes were off by 120% of their measured mean size, and 93% of the 1736 of a power of ten or more had the right sign. The check of ωB97M-V, whose marks were 2 powers of ten, 50% and 85%, was missed."], "members": [{"member": "1-hydroxyethane-1,1-diphosphonate, as C₂H₄O₇P₂⁴⁻", "note": "[Pb(H₂O)₆]²⁺ + C₂H₄O₇P₂⁴⁻ ⇌ [Pb(C₂H₄O₇P₂)(H₂O)]²⁻ + 5 H₂O.", "ωB97M-V": 33.2, "PBE0-D3(BJ)": 34.8, "r²SCAN-D4": 33.5, "LC-ωPBE-D3(BJ)": 35.6}, {"member": "ethylenediaminetetraacetate, as C₁₀H₁₂N₂O₈⁴⁻", "note": "[Pb(H₂O)₆]²⁺ + C₁₀H₁₂N₂O₈⁴⁻ ⇌ [Pb(C₁₀H₁₂N₂O₈)]²⁻ + 6 H₂O.", "ωB97M-V": 40.1, "PBE0-D3(BJ)": 41.1, "r²SCAN-D4": 40.3, "LC-ωPBE-D3(BJ)": 43.3}], "agreement": {"margin": 0.5, "all methods": {"on_each_member's_sign": {"agree": 2, "disagree": 0}, "on_each_pair's_order": {"agree": 1, "disagree": 0}}, "PBE0-D3(BJ) against ωB97M-V": {"on_each_member's_sign": {"agree": 2, "disagree": 0}, "on_each_pair's_order": {"agree": 1, "disagree": 0}, "mean_difference": 1.3, "mean_absolute_difference_as_percent_of_the_mean_size": 3.5, "mean_absolute_difference_in_changes_between_members_as_percent_of_their_mean_size": 8.7}, "r²SCAN-D4 against ωB97M-V": {"on_each_member's_sign": {"agree": 2, "disagree": 0}, "on_each_pair's_order": {"agree": 1, "disagree": 0}, "mean_difference": 0.25, "mean_absolute_difference_as_percent_of_the_mean_size": 0.7, "mean_absolute_difference_in_changes_between_members_as_percent_of_their_mean_size": 1.4}, "LC-ωPBE-D3(BJ) against ωB97M-V": {"on_each_member's_sign": {"agree": 2, "disagree": 0}, "on_each_pair's_order": {"agree": 1, "disagree": 0}, "mean_difference": 2.8, "mean_absolute_difference_as_percent_of_the_mean_size": 7.6, "mean_absolute_difference_in_changes_between_members_as_percent_of_their_mean_size": 11.6}}}, {"quantity": "the product's shortest bond from the centre to that ligand, in Å", "methods_and_checks": ["B3LYP-D4 in C-PCM water, with no outer waters. Each species' form was chosen by ωB97M-V, allowing for outer waters, and so needn't be its lowest without them, or in another method."], "members": [{"member": "1-hydroxyethane-1,1-diphosphonate, as C₂H₄O₇P₂⁴⁻", "note": "In [Pb(C₂H₄O₇P₂)(H₂O)]²⁻.", "B3LYP-D4": 2.321}, {"member": "ethylenediaminetetraacetate, as C₁₀H₁₂N₂O₈⁴⁻", "note": "In [Pb(C₁₀H₁₂N₂O₈)]²⁻.", "B3LYP-D4": 2.555}]}]}